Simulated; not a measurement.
{"formula": "HgCd2O3", "space_group": "Imm2", "property": "lattice thermal conductivity", "of": {"temperature_K": 300}, "method": {"name": "the phonons' Boltzmann equation by relaxation times, with three-phonon and isotope scattering but none by electrons, and wave-like tunnelling between branches, on forces from r²SCAN", "program": "The DFT code and phono3py 4.13, with our own scripts for the force constants", "known_error": "In our tests near 300 K, some in PBEsol, crystals that were too anharmonic for this method or had imaginary modes came out at 0.3 to 4 times the measured value."}, "notes": ["Hg and Cd are ordered here on sites with like surroundings, over which a real sample may mix them at random. The conductivity is the ordered model's. Scattering by disorder is left out, so the disordered alloy's may be several times lower, above all where it mixes unlike masses.", "In r²SCAN the crystal has no gap, or one of under 0.1 eV. Heat that electrons carry, which is most of a good metal's, is left out, and so is their scattering of phonons. In our test, InAs, InSb and black phosphorus, whose calculated gaps are under 0.1 eV, came within 13% of their measured conductivities. Cu, TiC and θ-TaN came within 15% of the lattice's part in published calculations that have that scattering, but W was 4 times as high. Al was about 2 to 3.5 times as high as published even without it. TiN, HfN, TaC and NbC, which were checked for their high values, were 4 to 9 times as high as published lattice parts.", "The supercells' electrons are smeared by 0.2 eV, which weakens any anomaly that comes from the Fermi surface.", "Wavevectors q are in the reciprocal axes of the conventional cell.", "The values leave out spin–orbit coupling.", "The remaining notes are on the crystal's structure and ground state.", "The ground state's two gaps alone don't show whether spin–orbit coupling has inverted the bands."], "caution": "Some of these results are doubtful; see the notes after them.", "structure": {"cell": {"a": 3.616, "b": 10.871, "c": 5.12}, "sites": [["Hg", "2a", 0, 0, 0], ["Cd", "4d", 0, 0.3329, 0.0072], ["O", "2b", 0, 0.5, 0.7689], ["O", "4d", 0, 0.1714, 0.7496]], "relaxed_in": "r²SCAN", "starting_structure": "a calculated one from the Alexandria database"}, "values": {"conductivity_W_per_m_K": null}, "ground_state": {"method": "r²SCAN", "program": "dft", "energy_above_hull_meV_per_atom": 136, "magnetic_order": "none"}, "notes_on_the_results": {"notes": ["The conductivity isn't settled, since the fitted force constants give imaginary phonons, among them a long sound wave of 7i cm⁻¹ at q = (1/17, 0, 0) (in the Brillouin zone of Imm2), moving the atoms mostly along c, with 47% of its kinetic energy on Hg and 44% on Cd, which may be the fit's error or a real instability.", "With the imaginary modes simply left out, phono3py gives 1.8 W/(m K) at 300 K, as a mean over directions, with principal values from 1.4 to 2.4. That is by relaxation times and tunnelling, and without four-phonon scattering. It may be far off, and counts as no value. In our test in DFT, five real crystals with modes of up to 110i cm⁻¹ came out at 0.3 to 1.9 times their measured conductivities.", "Its harmonic spectrum, by frozen waves, leaves it unsettled whether any mode is imaginary.", "The remaining notes are on the crystal's structure and ground state.", "Another structure of this formula, one from Alexandria in space group R-3m, lies 130 meV per atom below the crystal.", "The ground state's bands, in r²SCAN, touch or overlap only slightly, and that functional can close a real gap."]}, "run_times": {"this_property": ["Drawing of randomly displaced supercells: 1 s on 4 vCPUs (Intel Xeon).", "r²SCAN single point, 200 runs: from 5 s (18 atoms, 63 k-points) to 50 s (30 atoms, 96 k-points) on 16 vCPUs, summing to 50 min.", "r²SCAN single point, 48 runs (18 atoms, 48 k-points): 16 to 29 s each on 4 vCPUs (AMD EPYC), summing to 19 min.", "phono3py, harmonic phonons, after a fit of force constants to given forces (6 atoms, 2,210 q-points): 42 s on 16 vCPUs (AMD EPYC).", "phono3py, phonon Boltzmann transport by relaxation times with three-phonon scattering, after a fit of force constants to given forces (6 atoms, 2,210 q-points): 4.6 min on 16 vCPUs (AMD EPYC).", "Together these used 16 vCPU-hours."]}}